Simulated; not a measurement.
{"formula": "Sn4TeS3", "space_group": "Pm", "property": "orbital make-up of the electronic states", "method": {"name": "r²SCAN+rVV10, with Löwdin's projections of the states", "program": "our DFT code", "known_error": "In our tests on 61 crystals, our DFT code and VASP agreed within 0.05 eV on a centre and 1 point on a share nine times in ten, but another choice of orbitals often changes a share by 10 to 60% of itself, and typically moves a centre by 0.1 eV, or by 0.3 for an early metal's d and 0.7 for a metal's p."}, "notes": ["Our DFT code projects the states on free atoms' orbitals, made orthogonal by Löwdin's method, and our own script averages over energy, so counts and shares are approximate.", "A shell's centre is the mean energy of the middle 80% of its filled states, over all its element's atoms, and its marks are the means around their 10% and 90% points. Its count includes its share of the bonds, so a formally empty shell has one too.", "Energies are from the valence-band top, and states are counted down to −17 eV. A shell may have gaps between its marks, so its centre is a mean and needn't be a level. Weight in a distant band can pull a mark far out, and the centre too.", "The shares of the highest filled and the lowest empty state are means over any states that are degenerate with them. Those within 0.3 eV can differ, since a flatter band nearby can outweigh that state.", "The rest of the states lies in shells that aren't named, such as most elements' outer s, or in no orbital, as between the atoms.", "These states are calculated without spin–orbit coupling, which would split Sn 5p and Te 5p.", "The remaining notes are on the crystal's structure and ground state.", "Without spin–orbit coupling, a narrow gap in r²SCAN+rVV10 of a compound of Sb, Te, Hg or Tl can be too wide as well as too narrow."], "structure": {"cell": {"a": 4.664, "b": 4.065, "c": 11.295, "beta": 90.16}, "sites": [["Sn", "1a", 0, 0, 0], ["Sn", "1a", 0.1955, 0, 0.4691], ["Sn", "1b", 0.4037, 0.5, 0.7254], ["Sn", "1b", 0.702, 0.5, 0.2116], ["Te", "1a", 0.8493, 0, 0.7415], ["S", "1a", 0.3414, 0, 0.2413], ["S", "1b", 0.351, 0.5, 0.9572], ["S", "1b", 0.8361, 0.5, 0.4359]], "relaxed_in": "r²SCAN+rVV10", "starting_structure": "a calculated one, made by putting other elements into a structure from the Materials Project or the Crystallography Open Database and relaxing it with the learned potential PET-OMat"}, "values": {"filled_shells": {"Sn 5s": {"electrons_per_atom": 1.8, "centre_eV": -6.26, "lower_mark_eV": -10.1, "upper_mark_eV": -1.3}, "Sn 5p": {"electrons_per_atom": 1.9, "centre_eV": null, "lower_mark_eV": null, "upper_mark_eV": -1.5}, "Te 5s": {"electrons_per_atom": 1.8, "centre_eV": -11.48, "lower_mark_eV": -12.2, "upper_mark_eV": -6.7}, "Te 5p": {"electrons_per_atom": 4.3, "centre_eV": -2.99, "lower_mark_eV": -6.7, "upper_mark_eV": -1.0}, "S 3p": {"electrons_per_atom": 4.6, "centre_eV": -3.58, "lower_mark_eV": -6.9, "upper_mark_eV": -1.6}}, "shares_within_0.3_eV_of_the_valence_band_top_percent": {"Te 5p": 34, "Sn 5s": 27, "Sn 5p": 24, "S 3p": 10, "Te 5s": 1, "the rest": 4}, "shares_within_0.3_eV_of_the_conduction_band_bottom_percent": {"Sn 5p": 61, "S 3p": 10, "Te 5p": 7, "Sn 5s": 6, "Te 5s": 5, "the rest": 11}, "shares_of_the_highest_filled_state_percent": {"Sn 5s": 31, "Te 5p": 27, "Sn 5p": 24, "S 3p": 12, "the rest": 6}, "shares_of_the_lowest_empty_state_percent": {"Sn 5p": 61, "Te 5p": 10, "Te 5s": 9, "S 3p": 5, "Sn 5s": 5, "the rest": 10}}, "ground_state": {"method": "r²SCAN+rVV10", "program": "our DFT code", "energy_above_hull_meV_per_atom": 32, "magnetic_order": "none"}, "notes_on_the_results": {"notes": ["Part of Sn 5p lies far down, among the s bands, which pull its lower mark down to −12.4 eV, and can pull its centre too, which comes out at −4.48 eV, so neither is given as a value."]}, "run_times": {"this_property": ["Our DFT code, r²SCAN+rVV10 single point with density of states (8 atoms, 147 k-points, 840-point k-mesh for the density of states): 47 s on 16 vCPUs (AMD EPYC)."]}}